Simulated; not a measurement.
{"formula": "RuPd3As2", "space_group": "Ibam", "property": "Mössbauer parameters", "of": {"nucleus": "99Ru"}, "method": {"name": "r²SCAN", "program": "dft", "known_error": "In our tests its isomer shifts missed 11 measured ones by 0.06 mm/s on average, of a range of 1.9."}, "notes": ["The parameters are for atoms at rest. Velocities are for the γ ray of 89.4 keV. The coupling is eQVzz, for the excited level's tabulated quadrupole moment Q of +231 mb (Stone, IAEA, INDC(NDS)-0833, 2021).", "The isomer shift is against Ru metal, from the density at the nucleus by a straight line that is fitted to the measured shifts of 11 sites. Four of those are complex ions, which we calculated in salts of our own choice. We haven't compared this nucleus's calculated couplings with measured ones."], "values": {"sites": {"Ru": {"isomer_shift_mm_per_s": -0.51, "quadrupole_coupling_mm_per_s": -0.2, "Vzz_1e21_V_per_m2": -2.57, "asymmetry": 0.16, "Vzz_axis": "along c"}}}, "structure": {"cell": {"a": 5.508, "b": 12.372, "c": 5.598}, "sites": [["Ru", "4a", 0, 0, 0.25], ["Pd", "4b", 0.5, 0, 0.25], ["Pd", "8j", 0.2466, 0.1842, 0], ["As", "8j", 0.2243, 0.8778, 0]], "relaxed_in": "r²SCAN", "starting_structure": "a calculated one from the Alexandria database"}, "ground_state": {"method": "r²SCAN", "program": "dft", "energy_above_hull_meV_per_atom": 0, "magnetic_order": "none"}, "notes_on_the_results": {"notes": ["By Löwdin's projections, Ru's d orbitals hold 7.50 electrons, and dxy + dx²−y² − (dxz + dyz)/2 − dz² is +0.08, with z along the axis of Vzz. These counts move charge from anions to cations, so they compare only between sites with like neighbours, and to about 0.03 electron. A positive imbalance makes Vzz more positive, but uneven p orbitals, which aren't counted, often outweigh it."]}, "run_times": {"this_property": ["r²SCAN single point with electric field gradients, 2 runs (12 atoms): 13 s (480 k-points) and 20 s (1,024 k-points) on 16 vCPUs (AMD EPYC).", "r²SCAN single point (12 atoms, 480 k-points): 16 s on 16 vCPUs (AMD EPYC).", "Together these used 13 vCPU-minutes."]}}